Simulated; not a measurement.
{"formula": "ZrFeIrIn", "space_group": "F-43m", "property": "relaxed structure and formation energy", "method": {"name": "r²SCAN", "program": "dft", "known_error": "On magnetic metals in our tests, it missed measured formation enthalpies by 0.08 eV per atom and volumes by 2% on average. Its competing phases and elements may have used any of our builds. Put on one zero, their energies agreed within 0.13 meV per atom in nine of ten, but about one magnetic run in fifty ended in another state."}, "notes": ["A learned potential took the relaxation's first steps, and DFT finished it. No distortion of lower symmetry was looked for, except any that an order of spins or orbitals brings, so the crystal may be unstable against one.", "The hull is built from a list of measured and predicted phases of these elements, in the same method. Most of those were relaxed by a learned potential and then loosely by DFT, which in a few left the potential's cell as it was.", "In our tests the cohesive energies of 22 transition metals missed by 0.4 eV per atom on average, and a compound carries its elements' errors in proportion.", "The states at the Fermi level are averaged over about 0.1 eV.", "Our list of phases has no other structure of this formula, so none was compared.", "r²SCAN puts the magnetic metals Cr, Fe and Co too low in energy beside many of their compounds, so one that has been made can seem unstable, most of all where that element is among its competing phases. In our tests, the formation energies of CoSb, Co₂P, Zr₂Co, HfCo₂, FeGe, FeSi and Cr₃Si lay about 0.1 to 0.2 eV per atom above measured ones, but those of Pt's alloys with Cr or Fe (CrPt₃, FePt, FePt₃ and Fe₃Pt) lay about as far below.", "r²SCAN can give a metal moments that are too large, or that the real one lacks, and can choose the wrong order."], "caution": "Some of these results are doubtful; see the notes after them.", "structure": {"cell": {"a": 6.47}, "sites": [["Zr", "4a", 0, 0, 0], ["Fe", "4c", 0.25, 0.25, 0.25], ["Ir", "4d", 0.75, 0.75, 0.75], ["In", "4b", 0.5, 0.5, 0.5]], "relaxed_in": "r²SCAN", "before_relaxation": {"source": "a calculated one from the Alexandria database", "space_group": "F-43m", "cell": {"a": 6.423}, "sites": [["Zr", "4a", 0, 0, 0], ["Fe", "4c", 0.25, 0.25, 0.25], ["Ir", "4d", 0.75, 0.75, 0.75], ["In", "4b", 0.5, 0.5, 0.5]]}}, "values": {"formation_energy_eV_per_atom": -0.418, "energy_above_hull_meV_per_atom": 132, "cohesive_energy_eV_per_atom": 5.39, "band_gap_eV": 0.0, "states_at_fermi_level_per_eV_per_atom": 0.35, "unenhanced_sommerfeld_coefficient_mJ_per_K2_per_mol_of_atoms": 0.82, "density_g_per_cm3": 11.14, "volume_Å3_per_atom": 16.93, "magnetic_order": "antiferromagnetic", "kind_of_order_is_decided_in_this_method": true, "net_moment_μB_per_formula_unit": 0.0, "formation_energy_with_spin_orbit_eV_per_atom": -0.413, "band_gap_with_spin_orbit_eV": 0.0, "states_at_fermi_level_with_spin_orbit_per_eV_per_atom": 0.37, "dimensions_of_bonding": 3, "is_polar": null, "nearest_neighbours_Å": {"Fe–In": 2.8, "Zr–Fe": 2.8, "Zr–Ir": 2.8}, "neighbours": {"Zr": "4 Fe at 2.80 Å, 4 Ir at 2.80 Å and 6 In at 3.24 Å", "Fe": "4 Zr at 2.80 Å, 4 In at 2.80 Å and 6 Ir at 3.24 Å", "Ir": "4 Zr at 2.80 Å, 4 In at 2.80 Å and 6 Fe at 3.24 Å", "In": "4 Fe at 2.80 Å, 4 Ir at 2.80 Å and 6 Zr at 3.24 Å"}, "lowest_mixture_of_other_formulas": [{"formula": "Zr3Ir2In3", "space_group": "P-62m", "share_of_atoms": 0.571, "formation_energy_eV_per_atom": -0.732, "structure_is_from": "OQMD"}, {"formula": "Fe7Ir", "space_group": "Im-3m", "share_of_atoms": 0.286, "formation_energy_eV_per_atom": -0.096, "structure_is_by_analogy": true}, {"formula": "Ir2ZrIn", "space_group": "I4/mmm", "share_of_atoms": 0.143, "formation_energy_eV_per_atom": -0.729, "structure_is_from": "OQMD"}], "energy_above_that_mixture_meV_per_atom": 132}, "notes_on_the_results": {"notes": ["The values with spin–orbit coupling rest on a further run, with no atom moved and the spins started along c. All the others leave it out. The coupling's change in the states at the Fermi level is only rough, above all near a band's edge, since its tetrahedra aren't corrected for the bands' curvature.", "The formation energy is relative to ω-Zr (lower in r²SCAN than its usual form), ferromagnetic bcc Fe, fcc Ir and tetragonal In.", "In its magnetic order, a distortion strains the crystal by up to 1.3% and shifts atoms by up to 0.01 Å, which is averaged out in the structure that is given.", "The search for the ground state has two passes, and its times and messages cover both. That descent is used where it ends clearly lower. The competing phases had no such descent, so a magnetic one may have a lower state too, which would raise the crystal against it.", "The filling of the orbitals can lower the symmetry, and so split sites and k-points that would be equivalent. The space group, polarity and names of k-points here are those of the structure with any slight distortion averaged out. To within 0.01 Å, the relaxed atoms themselves have the space group Imm2."]}, "run_times": {"relaxation_and_ground_state": ["The learned potential PET-OMat, first guess at the structure, which DFT may not use (4 atoms): 8 s on 4 vCPUs (AMD EPYC).", "r²SCAN single point, 4 runs: from 6 s (4 atoms, 8×8×8 k-mesh, light settings) to 33 s (16 atoms, 128 k-points, spin-polarised, light settings) on 4 vCPUs (AMD EPYC), summing to 64 s.", "r²SCAN single point (16 atoms, 864 k-points, spin-polarised): 65 s on 16 vCPUs (AMD EPYC).", "r²SCAN relaxation (4 atoms, 8×8×8 k-mesh, spin-polarised, 5 steps): 65 s on 4 vCPUs (AMD EPYC).", "r²SCAN relaxation, 2 runs (spin-polarised): 37 s (8 atoms, 256 k-points, 5 steps) and 54 s (4 atoms, 15×15×15 k-mesh, 4 steps) on 16 vCPUs (AMD EPYC).", "r²SCAN single point, 3 runs (spin-polarised, light settings): from 14 s (4 atoms, 8×8×8 k-mesh) to 44 s (8 atoms, 256 k-points) on 4 vCPUs (AMD EPYC), summing to 1.7 min.", "r²SCAN single point (8 atoms, 1,728 k-points, spin-polarised): 47 s on 16 vCPUs (AMD EPYC).", "r²SCAN relaxation (16 atoms, 864 k-points, spin-polarised, 5 steps): 2.2 min on 16 vCPUs (Intel Xeon).", "r²SCAN relaxation, 8 runs (spin-polarised): from 22 s (4 atoms, 8×8×8 k-mesh, 4 steps) to 3.5 min (4 atoms, 15×15×15 k-mesh, 4 steps) on 4 vCPUs (Intel Xeon), summing to 16 min.", "r²SCAN single point, 6 runs (light settings): from 23 s (4 atoms, 8×8×8 k-mesh) to 2.3 min (8 atoms, 256 k-points, spin-polarised) on 4 vCPUs (Intel Xeon), summing to 6.9 min.", "r²SCAN single point with band energies (8 atoms, 640 k-points, bands at 290 k-points, spin-polarised): 3.7 min on 4 vCPUs (Intel Xeon).", "r²SCAN single point with density of states (8 atoms, 245 k-points, 1,960-point k-mesh for the density of states, spin-polarised): 65 s on 4 vCPUs (Intel Xeon).", "r²SCAN+SOC single point with density of states (8 atoms, 245 k-points, 1,960-point k-mesh for the density of states): 4.0 min on 4 vCPUs (Intel Xeon).", "Together these used 3.9 vCPU-hours."]}}